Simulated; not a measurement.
{"formula": "PbBPO5", "space_group": "P3_121", "property": "relaxed structure and formation energy", "method": {"name": "r²SCAN", "program": "dft", "known_error": "On oxides and halides in our tests, it missed measured formation enthalpies by 0.07 eV per atom and volumes by 1% on average. Its competing phases and elements may have used any of our builds. Put on one zero, their energies agreed within 0.13 meV per atom in nine of ten, but about one magnetic run in fifty ended in another state."}, "notes": ["The values with spin–orbit coupling rest on a further run, with no atom moved. All the others leave it out. In our tests on four compounds of Pb, formation energies lay 0.12 eV per atom below measured enthalpies on average without the coupling, and 0.03 below with it.", "The hull is built from a list of measured and predicted phases of these elements, in the same method. Most of those were relaxed by a learned potential and then loosely by DFT, which in a few left the potential's cell as it was.", "Without spin–orbit coupling, which lowers free atoms of Tl, Pb, Bi and Po, the cohesive energy is too high.", "A label such as O1 counts that element's sites, in the structure's order.", "Our list of phases has no other structure of this formula, so none was compared.", "The gap in r²SCAN is typically 20 to 30% too narrow, by our tests.", "With spin–orbit coupling a gap in r²SCAN is usually too narrow, so it needn't be nearer the real one than the gap without."], "caution": "Some of these results are doubtful; see the notes after them.", "structure": {"cell": {"a": 6.929, "c": 6.875}, "sites": [["Pb", "3a", 0.3897, 0, "1/3"], ["B", "3a", 0.902, 0, "1/3"], ["P", "3b", 0.4009, 0, "5/6"], ["O", "3b", 0.9564, 0, "5/6"], ["O", "6c", 0.1381, 0.5824, 0.3102], ["O", "6c", 0.1473, 0.3328, 0.0396]], "relaxed_in": "r²SCAN", "before_relaxation": {"source": "a calculated one from the Materials Project", "space_group": "P3_121", "cell": {"a": 7.014, "c": 6.939}, "sites": [["Pb", "3a", 0.3895, 0, "1/3"], ["B", "3a", 0.9019, 0, "1/3"], ["P", "3b", 0.4, 0, "5/6"], ["O", "3b", 0.9574, 0, "5/6"], ["O", "6c", 0.139, 0.5816, 0.3088], ["O", "6c", 0.1458, 0.3315, 0.038]]}}, "values": {"formation_energy_eV_per_atom": -2.285, "energy_above_hull_meV_per_atom": 0, "cohesive_energy_eV_per_atom": 5.61, "band_gap_eV": 5.02, "gap_is_direct": false, "least_direct_gap_eV": 5.22, "density_g_per_cm3": 5.73, "volume_Å3_per_atom": 11.91, "magnetic_order": "none", "formation_energy_with_spin_orbit_eV_per_atom": -2.237, "band_gap_with_spin_orbit_eV": 4.42, "least_direct_gap_with_spin_orbit_eV": 4.6, "dimensions_of_bonding": 3, "is_polar": false, "nearest_neighbours_Å": {"B–O": 1.44, "P–O": 1.51, "Pb–O": 2.53}, "neighbours": {"Pb": "10 O at 2.53 to 2.86 Å", "B": "4 O (2 at 1.44 and 2 at 1.51 Å)", "P": "4 O (2 at 1.51 and 2 at 1.58 Å)", "O1": "2 B at 1.44 Å (127° apart) and 2 Pb at 2.81 Å", "O2": "1 P at 1.51 Å and 2 Pb at 2.53 and 2.73 Å", "O3": "1 B at 1.51 Å, 1 P at 1.58 Å (B–O–P 126°) and 2 Pb at 2.81 and 2.86 Å"}, "lowest_mixture_of_other_formulas": [{"formula": "Pb6(BP4O16)(PO4)", "space_group": "P-4", "share_of_atoms": 0.571, "formation_energy_eV_per_atom": -2.148, "structure_is_by_analogy": true}, {"formula": "BPO4", "space_group": "I-4", "share_of_atoms": 0.214, "formation_energy_eV_per_atom": -2.48, "structure_is_from": "the Materials Project"}, {"formula": "PbB4O7", "space_group": "Pmn2_1", "share_of_atoms": 0.214, "formation_energy_eV_per_atom": -2.424, "structure_is_from": "the Materials Project"}], "energy_above_that_mixture_meV_per_atom": -7}, "measured": ["Measured: volume 11.55 Å³/atom (diffraction)."], "notes_on_the_results": {"notes": ["A learned potential took the relaxation's first steps, and DFT finished it. Its relaxation looked for no distortion of lower symmetry, except any that an order of spins or orbitals brings. A separate calculation of its harmonic phonons, in the same method, gave an imaginary mode. That may mean that the crystal would distort at 0 K. These values are for the structure as given.", "Through its 10 O, Pb shares edges with 4 Pb, 4 B and 2 P, and corners with 2 Pb and 4 P. Through its 4 O, B shares edges with 4 Pb, and corners with 2 B (B–O–B 127°) and 2 P. Through its 4 O, P shares edges with 2 Pb, and corners with 4 Pb and 2 B.", "The formation energy is relative to fcc Pb, α-rhombohedral B, black P (measured enthalpies usually start from red P or else from white P, which lies higher) and O₂ molecules.", "The relaxed crystal is itself among the listed phases, one from the Materials Project, and the Materials Project or the COD lists a sample in its space group.", "No moments survive from a start with parallel spins.", "The band gap is indirect, from a point near k = (0.14, 0.14, 0) to L. The least direct gap lies at L. Here k is in the reciprocal axes of the conventional cell."]}, "run_times": {"relaxation_and_ground_state": ["r²SCAN single point, 3 runs (24 atoms): from 14 s (3×3×3 k-mesh) to 33 s (48 k-points, spin-polarised) on 4 vCPUs (AMD EPYC), summing to 66 s.", "r²SCAN relaxation (24 atoms, 48 k-points, 5 steps): 10 s on 16 vCPUs (AMD EPYC).", "r²SCAN single point with band energies, 2 runs (24 atoms, 48 k-points): 11 s (bands at 33 k-points) and 14 s (bands at 40 k-points) on 16 vCPUs (AMD EPYC).", "r²SCAN single point with band energies (24 atoms, 48 k-points, bands at 11 k-points): 20 s on 4 vCPUs (AMD EPYC).", "r²SCAN+SOC single point with band energies, 2 runs (24 atoms, 3×3×3 k-mesh): 17 s (bands at 9 k-points) and 19 s (with a search for the band edges over many further k-points) on 16 vCPUs (AMD EPYC).", "Together these used 25 vCPU-minutes."]}}